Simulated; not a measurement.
{"series": "Core levels after adsorption of trimethylsilyl compounds, Me3SiX, on hydroxylated anatase TiO₂(001), with 4.7 terminal OH per nm²", "what_changes": "the group X", "about": "These values are gathered from the members' own records, and the series may have further members that aren't given here. A pair of members is compared in the methods that have both. The methods disagree on it if two put it in opposite orders, each by more than any stated margin, and it's otherwise too close to tell if one is within that margin. Signs are counted likewise. A percentage is null where the mean size is within the margin. Agreement between methods doesn't show that they're right.", "quantities": [{"quantity": "Si 2p3/2 binding energy from the clean face's vacuum level, in eV", "methods_and_checks": ["Plane-wave PAW DFT in VASP 6.6.1, as the difference of total energies with and without a core hole, corrected on a surface for the hole's periodic images. Each functional takes the same structure, which r²SCAN+rVV10 in our DFT code relaxed, mostly from a learned potential's proposal. Each element's binding energies are tied to one measured line, so the functionals' agreement on their size shows little, and it's their changes between members that test them. The runs have a frozen core, and on our test molecules r²SCAN's 2p shifts of Al, Si, P and S were on average 6 to 7% larger than all-electron PySCF's, by up to 0.6 eV, and some metals' were off by as large a share or more. A small shift whose initial- and final-state parts nearly cancel can be off by a larger one. A member with unlike atoms of an element gives the sort that its note names. Unless the quantity names an element, that atom can be of another element from one member to the next, as the one that binds comes first. Outside metals each face has its own zero, its vacuum level, so a change of binding energy between faces includes that of their potentials, and spectra wouldn't show it as it stands. Members can differ in their site and coverage, and their own records have the known errors."], "members": [{"member": "SiMe3(NMe2)", "note": "2p3/2 of Si in SiMe3(NMe2), bonded to N and 3 C; its sort is unchecked against measurements", "r²SCAN": 105.92, "HSE06": 105.97, "PBEsol": 105.86}, {"member": "SiMe3(NC4H8)", "note": "2p3/2 of Si in SiMe3(NC4H8), bonded to N and 3 C; its sort is unchecked against measurements", "r²SCAN": 105.89, "HSE06": 105.95, "PBEsol": 105.83}], "agreement": {"margin": 0.1, "all methods": {"on_each_member's_sign": {"agree": 2, "disagree": 0}, "on_each_pair's_order": {"agree": 0, "disagree": 0, "too_close_to_tell": 1}}, "HSE06 against r²SCAN": {"on_each_member's_sign": {"agree": 2, "disagree": 0}, "on_each_pair's_order": {"agree": 0, "disagree": 0, "too_close_to_tell": 1}, "mean_difference": 0.055, "mean_absolute_difference_as_percent_of_the_mean_size": 0.1, "mean_absolute_difference_in_changes_between_members_as_percent_of_their_mean_size": null}, "PBEsol against r²SCAN": {"on_each_member's_sign": {"agree": 2, "disagree": 0}, "on_each_pair's_order": {"agree": 0, "disagree": 0, "too_close_to_tell": 1}, "mean_difference": -0.06, "mean_absolute_difference_as_percent_of_the_mean_size": 0.1, "mean_absolute_difference_in_changes_between_members_as_percent_of_their_mean_size": null}}}, {"quantity": "shift of the named atom's line from the free molecule's, in eV", "methods_and_checks": ["Plane-wave PAW DFT in VASP 6.6.1, as the difference of total energies with and without a core hole, corrected on a surface for the hole's periodic images. Each functional takes the same structure, which r²SCAN+rVV10 in our DFT code relaxed, mostly from a learned potential's proposal. Each element's binding energies are tied to one measured line, so the functionals' agreement on their size shows little, and it's their changes between members that test them. The runs have a frozen core, and on our test molecules r²SCAN's 2p shifts of Al, Si, P and S were on average 6 to 7% larger than all-electron PySCF's, by up to 0.6 eV, and some metals' were off by as large a share or more. A small shift whose initial- and final-state parts nearly cancel can be off by a larger one. A member with unlike atoms of an element gives the sort that its note names. Unless the quantity names an element, that atom can be of another element from one member to the next, as the one that binds comes first. Outside metals each face has its own zero, its vacuum level, so a change of binding energy between faces includes that of their potentials, and spectra wouldn't show it as it stands. Members can differ in their site and coverage, and their own records have the known errors."], "members": [{"member": "SiMe3(NMe2)", "note": "2p3/2 of Si in SiMe3(NMe2), bonded to N and 3 C; counted from free SiMe3(NMe2)'s Si bonded to N and 3 C; its sort is unchecked against measurements", "r²SCAN": 0.06, "HSE06": 0.09, "PBEsol": 0.0}, {"member": "SiMe3(NC4H8)", "note": "2p3/2 of Si in SiMe3(NC4H8), bonded to N and 3 C; counted from free SiMe3(NC4H8)'s Si bonded to N and 3 C; its sort is unchecked against measurements", "r²SCAN": 0.19, "HSE06": 0.22, "PBEsol": 0.13}], "agreement": {"margin": 0.1, "all methods": {"on_each_member's_sign": {"agree": 1, "disagree": 0, "too_close_to_tell": 1}, "on_each_pair's_order": {"agree": 1, "disagree": 0}}, "HSE06 against r²SCAN": {"on_each_member's_sign": {"agree": 1, "disagree": 0, "too_close_to_tell": 1}, "on_each_pair's_order": {"agree": 1, "disagree": 0}, "mean_difference": 0.03, "mean_absolute_difference_as_percent_of_the_mean_size": 24.0, "mean_absolute_difference_in_changes_between_members_as_percent_of_their_mean_size": 0.0}, "PBEsol against r²SCAN": {"on_each_member's_sign": {"agree": 1, "disagree": 0, "too_close_to_tell": 1}, "on_each_pair's_order": {"agree": 1, "disagree": 0}, "mean_difference": -0.06, "mean_absolute_difference_as_percent_of_the_mean_size": 48.0, "mean_absolute_difference_in_changes_between_members_as_percent_of_their_mean_size": 0.0}}}, {"quantity": "N 1s binding energy from the clean face's vacuum level, in eV", "methods_and_checks": ["Plane-wave PAW DFT in VASP 6.6.1, as the difference of total energies with and without a core hole, corrected on a surface for the hole's periodic images. Each functional takes the same structure, which r²SCAN+rVV10 in our DFT code relaxed, mostly from a learned potential's proposal. Each element's binding energies are tied to one measured line, so the functionals' agreement on their size shows little, and it's their changes between members that test them. The runs have a frozen core, and on our test molecules r²SCAN's 2p shifts of Al, Si, P and S were on average 6 to 7% larger than all-electron PySCF's, by up to 0.6 eV, and some metals' were off by as large a share or more. A small shift whose initial- and final-state parts nearly cancel can be off by a larger one. A member with unlike atoms of an element gives the sort that its note names. Unless the quantity names an element, that atom can be of another element from one member to the next, as the one that binds comes first. Outside metals each face has its own zero, its vacuum level, so a change of binding energy between faces includes that of their potentials, and spectra wouldn't show it as it stands. Members can differ in their site and coverage, and their own records have the known errors."], "members": [{"member": "SiMe3(NMe2)", "note": "1s of N in SiMe3(NMe2), bonded to 2 C and Si, and to Ti of the surface; its sort is unchecked against measurements", "r²SCAN": 404.12, "HSE06": 404.22, "PBEsol": 404.21}, {"member": "SiMe3(NC4H8)", "note": "1s of N in SiMe3(NC4H8), bonded to 2 C and Si, and to Ti of the surface; its sort is unchecked against measurements", "r²SCAN": 403.88, "HSE06": 404.0, "PBEsol": 403.99}], "agreement": {"margin": 0.1, "all methods": {"on_each_member's_sign": {"agree": 2, "disagree": 0}, "on_each_pair's_order": {"agree": 1, "disagree": 0}}, "HSE06 against r²SCAN": {"on_each_member's_sign": {"agree": 2, "disagree": 0}, "on_each_pair's_order": {"agree": 1, "disagree": 0}, "mean_difference": 0.11, "mean_absolute_difference_as_percent_of_the_mean_size": 0.0, "mean_absolute_difference_in_changes_between_members_as_percent_of_their_mean_size": 8.3}, "PBEsol against r²SCAN": {"on_each_member's_sign": {"agree": 2, "disagree": 0}, "on_each_pair's_order": {"agree": 1, "disagree": 0}, "mean_difference": 0.1, "mean_absolute_difference_as_percent_of_the_mean_size": 0.0, "mean_absolute_difference_in_changes_between_members_as_percent_of_their_mean_size": 8.3}}}, {"quantity": "C 1s binding energy from the clean face's vacuum level, in eV", "methods_and_checks": ["Plane-wave PAW DFT in VASP 6.6.1, as the difference of total energies with and without a core hole, corrected on a surface for the hole's periodic images. Each functional takes the same structure, which r²SCAN+rVV10 in our DFT code relaxed, mostly from a learned potential's proposal. Each element's binding energies are tied to one measured line, so the functionals' agreement on their size shows little, and it's their changes between members that test them. The runs have a frozen core, and on our test molecules r²SCAN's 2p shifts of Al, Si, P and S were on average 6 to 7% larger than all-electron PySCF's, by up to 0.6 eV, and some metals' were off by as large a share or more. A small shift whose initial- and final-state parts nearly cancel can be off by a larger one. A member with unlike atoms of an element gives the sort that its note names. Unless the quantity names an element, that atom can be of another element from one member to the next, as the one that binds comes first. Outside metals each face has its own zero, its vacuum level, so a change of binding energy between faces includes that of their potentials, and spectra wouldn't show it as it stands. Members can differ in their site and coverage, and their own records have the known errors."], "members": [{"member": "SiMe3(NMe2)", "note": "1s of C in SiMe3(NMe2), bonded to 3 H and N; its sort is unchecked against measurements", "r²SCAN": 290.57, "HSE06": 290.63, "PBEsol": 290.49}, {"member": "SiMe3(NC4H8)", "note": "1s of C in SiMe3(NC4H8), bonded to 2 H, N and C; its sort is unchecked against measurements", "r²SCAN": 290.48, "HSE06": 290.55, "PBEsol": 290.44}], "agreement": {"margin": 0.1, "all methods": {"on_each_member's_sign": {"agree": 2, "disagree": 0}, "on_each_pair's_order": {"agree": 0, "disagree": 0, "too_close_to_tell": 1}}, "HSE06 against r²SCAN": {"on_each_member's_sign": {"agree": 2, "disagree": 0}, "on_each_pair's_order": {"agree": 0, "disagree": 0, "too_close_to_tell": 1}, "mean_difference": 0.065, "mean_absolute_difference_as_percent_of_the_mean_size": 0.0, "mean_absolute_difference_in_changes_between_members_as_percent_of_their_mean_size": null}, "PBEsol against r²SCAN": {"on_each_member's_sign": {"agree": 2, "disagree": 0}, "on_each_pair's_order": {"agree": 0, "disagree": 0, "too_close_to_tell": 1}, "mean_difference": -0.06, "mean_absolute_difference_as_percent_of_the_mean_size": 0.0, "mean_absolute_difference_in_changes_between_members_as_percent_of_their_mean_size": null}}}, {"quantity": "shift from the substrate's own line, of a surface atom that the species has changed, in eV", "methods_and_checks": ["Plane-wave PAW DFT in VASP 6.6.1, as the difference of total energies with and without a core hole, corrected on a surface for the hole's periodic images. Each functional takes the same structure, which r²SCAN+rVV10 in our DFT code relaxed, mostly from a learned potential's proposal. Each element's binding energies are tied to one measured line, so the functionals' agreement on their size shows little, and it's their changes between members that test them. The runs have a frozen core, and on our test molecules r²SCAN's 2p shifts of Al, Si, P and S were on average 6 to 7% larger than all-electron PySCF's, by up to 0.6 eV, and some metals' were off by as large a share or more. A small shift whose initial- and final-state parts nearly cancel can be off by a larger one. A member with unlike atoms of an element gives the sort that its note names. Unless the quantity names an element, that atom can be of another element from one member to the next, as the one that binds comes first. Outside metals each face has its own zero, its vacuum level, so a change of binding energy between faces includes that of their potentials, and spectra wouldn't show it as it stands. Members can differ in their site and coverage, and their own records have the known errors."], "members": [{"member": "SiMe3(NMe2)", "note": "2p3/2 of surface Ti bonded to 5 O, and to N of the species; its sort is unchecked against measurements", "r²SCAN": -0.18, "HSE06": -0.24, "PBEsol": -0.15}, {"member": "SiMe3(NC4H8)", "note": "2p3/2 of surface Ti bonded to 5 O, and to N of the species; its sort is unchecked against measurements", "r²SCAN": -0.19, "HSE06": -0.25, "PBEsol": -0.16}], "agreement": {"margin": 0.1, "all methods": {"on_each_member's_sign": {"agree": 2, "disagree": 0}, "on_each_pair's_order": {"agree": 0, "disagree": 0, "too_close_to_tell": 1}}, "HSE06 against r²SCAN": {"on_each_member's_sign": {"agree": 2, "disagree": 0}, "on_each_pair's_order": {"agree": 0, "disagree": 0, "too_close_to_tell": 1}, "mean_difference": -0.06, "mean_absolute_difference_as_percent_of_the_mean_size": 32.4, "mean_absolute_difference_in_changes_between_members_as_percent_of_their_mean_size": null}, "PBEsol against r²SCAN": {"on_each_member's_sign": {"agree": 2, "disagree": 0}, "on_each_pair's_order": {"agree": 0, "disagree": 0, "too_close_to_tell": 1}, "mean_difference": 0.03, "mean_absolute_difference_as_percent_of_the_mean_size": 16.2, "mean_absolute_difference_in_changes_between_members_as_percent_of_their_mean_size": null}}}]}